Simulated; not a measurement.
{"formula": "In3AsS2", "space_group": "Immm", "property": "orbital make-up of the electronic states", "method": {"name": "r²SCAN, with Löwdin's projections of the states", "program": "our DFT code", "known_error": "In our tests on 61 crystals, our DFT code and VASP agreed within 0.05 eV on a centre and 1 point on a share nine times in ten, but another choice of orbitals often changes a share by 10 to 60% of itself, and typically moves a centre by 0.1 eV, or by 0.3 for an early metal's d and 0.7 for a metal's p."}, "notes": ["Our DFT code projects the states on free atoms' orbitals, made orthogonal by Löwdin's method, and our own script averages over energy, so counts and shares are approximate.", "A shell's centre is the mean energy of the middle 80% of its filled states, over all its element's atoms, and its marks are the means around their 10% and 90% points. Its count includes its share of the bonds, so a formally empty shell has one too.", "Energies are from the Fermi level, and states are counted down to −17 eV. A shell may have gaps between its marks, so its centre is a mean and needn't be a level. Weight in a distant band can pull a mark far out, and the centre too.", "Densities of states are of both spins, and are converged to about 5%, except beside narrow peaks and in dips. Those at the Fermi level are averaged over about 0.1 eV, so beside a steep edge they take in its tail.", "The rest of the states lies in shells that aren't named, such as most elements' outer s, or in no orbital, as between the atoms.", "These states are calculated without spin–orbit coupling, which would split In 5p."], "values": {"filled_shells": {"In 5s": {"electrons_per_atom": 1.3, "centre_eV": -5.09, "lower_mark_eV": -9.5, "upper_mark_eV": -0.7}, "In 5p": {"electrons_per_atom": 1.4, "centre_eV": null, "lower_mark_eV": null, "upper_mark_eV": -1.8}, "As 4s": {"electrons_per_atom": 1.6, "centre_eV": -11.08, "lower_mark_eV": -12.8, "upper_mark_eV": -5.6}, "As 4p": {"electrons_per_atom": 3.7, "centre_eV": -3.51, "lower_mark_eV": -6.7, "upper_mark_eV": -1.5}, "S 3p": {"electrons_per_atom": 4.6, "centre_eV": -4.1, "lower_mark_eV": -6.7, "upper_mark_eV": -2.2}}, "states_at_the_fermi_level_per_eV_per_atom": 0.25, "mean_states_per_eV_per_atom_in_ranges_from_the_fermi_level": {"−1.5 to 0 eV": 0.2, "−0.3 to 0 eV": 0.23, "0 to 0.3 eV": 0.28, "0 to 1.5 eV": 0.35}, "shares_at_the_fermi_level_percent": {"In 5s": 42, "In 5p": 20, "S 3p": 20, "As 4p": 12, "As 4s": 2, "the rest": 5}, "states_at_the_fermi_level_per_eV_per_atom_of_its_element": {"In 5s": 0.22, "In 5p": 0.1, "As 4s": 0.029, "As 4p": 0.18, "S 3p": 0.15}}, "structure": {"cell": {"a": 3.971, "b": 5.615, "c": 12.091}, "sites": [["In", "2a", 0, 0, 0], ["In", "4i", 0, 0, 0.3354], ["As", "2d", 0.5, 0, 0.5], ["S", "4j", 0.5, 0, 0.1785]], "relaxed_in": "r²SCAN", "starting_structure": "a calculated one from the Alexandria database"}, "ground_state": {"method": "r²SCAN", "program": "our DFT code", "energy_above_hull_meV_per_atom": 109, "magnetic_order": "none"}, "notes_on_the_results": {"notes": ["Part of In 5p lies far down, among the s bands, which pull its lower mark down to −13.9 eV, and can pull its centre too, which comes out at −6.31 eV, so neither is given as a value.", "Within 1.5 eV of the Fermi level the density of states, per eV and atom and averaged over about 0.1 eV, is highest (0.43) at +1.10 eV. Within 1.5 eV of the Fermi level it is lowest (0.16) at −0.85 eV."]}, "run_times": {"this_property": ["Our DFT code, r²SCAN single point with density of states (6 atoms, 10×10×10 k-mesh, 17×17×17 k-mesh for the density of states): 19 s on 16 vCPUs (AMD EPYC)."]}}